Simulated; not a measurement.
{"material": "Ruddlesden–Popper Sr₂TiO₄ with 2 La for Sr and 2 Al for Ti in 4 formula units, in the lowest arrangement found, stress-free", "wanted": "its permittivity, soft modes and gap, as a capacitor's dielectric", "series": ["Ruddlesden–Popper Sr₂TiO₄ with n times 1 La for Sr and 1 Al for Ti, in the lowest arrangement found, stress-free: the share changes", "Ruddlesden–Popper Sr₂TiO₄ with 2 La for Sr and 2 M for Ti in 4 formula units, in the lowest arrangement found, stress-free: M changes", "Ruddlesden–Popper Sr₂TiO₄ with 2 La for Sr in 4 formula units, made neutral, in the lowest arrangement found, stress-free: what makes it neutral changes"], "method": "Plane-wave PAW DFT in VASP 6.6.1 (a patched build, r10), at 0 K and without spin, in a neutral periodic cell, Sr₆La₂Ti₂Al₂O₁₆. It has a cutoff of 600 eV, mostly the GW potentials, a correction for Pulay stress, and 8 k-points, moved a quarter of a step off Γ. The learned potential PET-MAD relaxed all 18 distinct arrangements of the added and missing atoms. It then searched for distortions from 192 shaken starts, and PBEsol relaxed its lowest 5 minima and went on from the lowest. The arrangements had two searches, of which the second and longer favoured symmetric ones, and replaced the first only if PBEsol put it 3 meV per formula unit lower. As the cell repeats, its added La and Al atoms form endless rows of sites under 4 Å apart. Each functional relaxed the atoms and the lattice itself, and went on downhill wherever a vibration at Γ was unstable, alone or with a strain, whose stiffness was taken from the learned potential. So only distortions with this cell's period were tried. Force constants are by central differences: along all 81 directions in PBEsol, and along the soft and polar ones (15 in r²SCAN+rVV10 and 16 in the LDA) in the others, with PBEsol's between the rest. Optical permittivities and Born charges are by perturbation theory, which VASP doesn't have for meta-GGAs. So each permittivity that is labelled r²SCAN+rVV10 has that functional's structure and forces, but PBEsol's optical part and Born charges on that structure. For fields of 1 MV/cm, the atoms are relaxed at fixed strain under the field's forces on their zero-field Born charges, with the symmetry that the field leaves. Gaps are on a finer mesh through Γ. A hybrid's is for the r²SCAN+rVV10 structure, as PBEsol's gap there plus the hybrid's change from it on a coarse mesh. The dielectric-dependent hybrid is PBE0 with its share of exact exchange set to 1 over PBEsol's mean optical permittivity there.", "definitions": "Permittivities are relative and at fixed strain, for one domain with classical ions at 0 K, and have no part from moving walls, hopping defects or carriers. a, b and c are the conventional axes of the ideal Ruddlesden–Popper structure, as this cell deforms them. Where it shears them, values along a, b and c are along the three perpendicular directions that lie nearest to them. A mean is a third of the trace. A numerical range is for every force constant being 0.1 eV/Å² stiffer or softer, and a permittivity is given as over a value where a direction that carries a dipole is too flat to resolve. The permittivity between two fields is the change in electric displacement over the change in field, each applied to the relaxed cell. An axis's soft mode is the lowest transverse vibration that gives at least a tenth of the ions' permittivity along it, or else the one that gives most. Where several give about a tenth, a slight change in the forces can change which that is. A negative frequency is an imaginary one. A polar distortion is one that allows a polarisation which the ions on their ideal sites wouldn't, and may be only a dopant's off-centring. Shifts are from the nearest ideal sites, less the anions' mean shift. Their polarisation has no part from the electrons, and includes that of the atoms that move around a dopant or vacancy, which isn't ferroelectricity. Space groups hold within 0.012 Å, and coordinations are Hoppe's effective ones. A cell's framework is the bonds of the cations on Ti's sites, up to 1.3 times each one's mean length. The cell counts as its phase while it keeps most of the ideal framework's bonds, gains few others, and keeps roughly its shape, so it may be tilted, distorted, or rebuilt around a dopant.", "known_errors": ["Against measurements, where the first method is judged by marks that were set beforehand. In these checks alone, a cell with any polar distortion counts as having a 1/ε of 0, since none of the measured crystals is ferroelectric.", "1/ε of titanates and KTaO₃ at room temperature, in r²SCAN+rVV10, PBEsol and the LDA: 5 values are off by a mean 46%, 61% and 32%, or with signs −43%, −61% and −12% (mark 20%). That misses. Scored again afterwards, with each polar cell's own permittivity: 5 values are off by a mean 36%, 42% and 32%, or with signs −33%, −41% and −12%.", "1/ε of rutile, titanates and BaZrO₃ under 50 K, in r²SCAN+rVV10, PBEsol and the LDA: 6 values are off by a mean 32%, 49% and 31%, or with signs −27%, −49% and −2.7% (mark 20%). That misses.", "1/ε between undoped oxides or their axes, in r²SCAN+rVV10, PBEsol and the LDA: 20 changes are off by 23%, 24% and 26% of their mean size (mark 50%); the sign is right in 20, 20 and 20 of 20 (mark 80%). That passes. Scored again afterwards, with each polar cell's own permittivity: 20 changes are off by 24%, 26% and 26% of their mean size; the sign is right in 20, 19 and 20 of 20.", "1/ε with doping or alloying, in rutile, perovskites and MgO, where Al in rutile has only a sign, in r²SCAN+rVV10, PBEsol and the LDA: 7 changes are off by 132%, 122% and 136% of their mean size (mark 50%); the sign is right in 8, 5 and 7 of 10 (mark 80%). That misses. Scored again afterwards, with each polar cell's own permittivity: 7 changes are off by 62%, 72% and 63% of their mean size; the sign is right in 8, 6 and 7 of 10.", "Whether a crystal, alloy or strained film is ferroelectric when cold, in r²SCAN+rVV10, PBEsol and the LDA: it's right in 17, 15 and 17 of 19 (mark 80%). That passes.", "SrTiO₃'s permittivity between ±1 MV/cm at room temperature, from a fit that is probably extrapolated, and which of two directions in rutile a field lowers more, in r²SCAN+rVV10, PBEsol and the LDA: 1 value is off by 39%, 54% and 17%, or with signs 39%, 54% and 17% (mark 30%); the sign is right in 1, 1 and 1 of 1 (mark 100%). That misses.", "Undoped oxides' soft modes at room temperature, in r²SCAN+rVV10, PBEsol and the LDA: 11 values are off by a mean 17%, 27% and 15%, or with signs −14%, −27% and −9% (mark 15%). That misses.", "Undoped oxides' lattice constants at room temperature, in r²SCAN+rVV10, PBEsol and the LDA: 12 values are off by a mean 0.2%, 0.3% and 1.2%, or with signs −0.2%, −0.3% and −1.2% (mark 0.5%). That passes.", "Undoped oxides' optical permittivity, which for the first method is PBEsol's on its structure, in r²SCAN+rVV10, PBEsol and the LDA: 7 values are off by a mean 15%, 16% and 15%, or with signs 15%, 16% and 15% (mark 10%). That misses.", "Undoped oxides' gaps, mostly optical ones, in HSE06, the dielectric-dependent hybrid, r²SCAN+rVV10, PBEsol and the LDA: 18 values are off by a mean 8%, 6%, 29%, 42% and 40%, or with signs −2.6%, 3.0%, −29%, −42% and −40% (mark 10%); 11 changes are off by 38%, 20%, 38%, 48% and 43% of their mean size (mark 50%); the sign is right in 10, 11, 10, 9 and 10 of 11 (mark 80%). That passes.", "A ferroelectric cell's permittivity is that of one frozen domain. So a dopant or strain that makes it more polar can lower it here, and yet raise it at room temperature, by bringing the Curie point nearer. No such permittivity has a check against measurements.", "A finer k-mesh moved a soft mode's force constant by up to 0.1 eV/Å² in rutile, anatase and SrTiO₃, which is about 3% of a permittivity of 100, and 30% of one of 1,000. Equivalent axes can differ by as much. Four cases were repeated whole on finer meshes, which moved their gaps by under 1%.", "In the first 63 repeats in Quantum ESPRESSO, with other potentials, PBEsol's 1/ε differed by a median 3%. Soft crystals differed more: KTaO₃'s permittivity was about 330 here and 2,500 there, and BaO's 109 and 75.", "A doped cell is one arrangement, and not an average over them. So the arrangement, and the cell's shape, can decide the sign of a change, and of a trend with the share.", "The learned potential slightly favours polar forms. Of the first 135 cells that were searched again from another seed, two ended lower, by 1 and 4 meV per formula unit. "], "static_permittivity_along_a_b_c": {"r²SCAN+rVV10": [26.1, 26.1, 19.9], "PBEsol": [34.1, 34.1, 20.4], "LDA": [28.8, 28.8, 18.8]}, "mean_static_permittivity": {"r²SCAN+rVV10": 24.0, "PBEsol": 29.5, "LDA": 25.4}, "principal_static_permittivities": {"r²SCAN+rVV10": [19.9, 24.5, 27.7], "PBEsol": [20.4, 30.3, 37.9], "LDA": [18.8, 25.3, 32.3]}, "optical_permittivity_along_a_b_c": {"PBEsol on the r²SCAN+rVV10 structure": [4.58, 4.58, 4.57], "PBEsol": [4.58, 4.58, 4.58], "LDA": [4.58, 4.58, 4.58]}, "along b (the most polarisable axis in PBEsol)": {"static_permittivity's_numerical_range": {"r²SCAN+rVV10": [25.4, 26.9], "PBEsol": [32.3, 36.3], "LDA": [27.8, 29.9]}, "permittivity_between_fields_of_±1_MV_per_cm": {"r²SCAN+rVV10": 26.2, "PBEsol": 33.8, "LDA": 28.8}, "polarisation_gained_in_each_field_uC_per_cm2": {"r²SCAN+rVV10": [2.23, 2.23], "PBEsol": [2.9, 2.9], "LDA": [2.46, 2.46]}, "energy_stored_in_each_field_J_per_cm3": {"r²SCAN+rVV10": [1.11, 1.11], "PBEsol": [1.44, 1.44], "LDA": [1.22, 1.22]}}, "soft_mode_along_a_b_c_per_cm": {"r²SCAN+rVV10": [126, 126, 137], "PBEsol": [75, 75, 138], "LDA": [89, 89, 236]}, "its_share_of_the_ions'_permittivity": {"r²SCAN+rVV10": [0.11, 0.11, 0.15], "PBEsol": [0.1, 0.1, 0.11], "LDA": [0.18, 0.18, 0.28]}, "the_cell's_lowest_and_highest_optical_vibration_per_cm": {"PBEsol": [57, 784]}, "gap_eV": {"r²SCAN+rVV10": 3.5, "PBEsol": 3.09, "LDA": 3.1, "HSE06": 4.75, "dielectric-dependent hybrid": 5.2}, "dielectric-dependent_hybrid's_share_of_exact_exchange": 0.218, "space_group": {"r²SCAN+rVV10": "Pmma", "PBEsol": "Pmma", "LDA": "Pmma"}, "a_b_c_A": {"r²SCAN+rVV10": [3.794, 3.794, 12.65], "PBEsol": [3.795, 3.795, 12.568], "LDA": [3.761, 3.761, 12.442]}, "angles_deg": {"r²SCAN+rVV10": [90.0, 90.0, 90.1], "PBEsol": [90.0, 90.0, 90.1], "LDA": [90.0, 90.0, 90.1]}, "volume_per_formula_unit_A3": {"r²SCAN+rVV10": 91.07, "PBEsol": 90.51, "LDA": 88.0}, "mean_polar_shift_of_Ti_along_a_b_c_A": {"r²SCAN+rVV10": [0.0, 0.0, 0.0], "PBEsol": [0.0, 0.0, 0.0], "LDA": [0.0, 0.0, 0.0]}, "mean_angle_at_the_anions_that_join_octahedra_deg": {"r²SCAN+rVV10": 172.6, "PBEsol": 172.9, "LDA": 173.1}, "what_explains_them_in_r²SCAN+rVV10": {"by_element": {"La": {"mean_bond_A": 2.579, "shortest_bond_A": 2.367, "coordination": 8.5, "largest_shift_A": 0.01, "mean_PBEsol_born_charge_along_a_b_c_e": [3.9, 3.9, 4.11]}, "Sr": {"mean_bond_A": 2.642, "shortest_bond_A": 2.456, "coordination": 8.8, "largest_shift_A": 0.07, "mean_PBEsol_born_charge_along_a_b_c_e": [2.41, 2.41, 2.73]}, "Al": {"mean_bond_A": 1.879, "shortest_bond_A": 1.868, "coordination": 5.2, "largest_shift_A": 0.12, "mean_PBEsol_born_charge_along_a_b_c_e": [3.83, 3.83, 3.07]}, "Ti": {"mean_bond_A": 1.951, "shortest_bond_A": 1.935, "coordination": 5.9, "largest_shift_A": 0.04, "mean_PBEsol_born_charge_along_a_b_c_e": [5.32, 5.32, 4.9]}, "O": {"largest_shift_A": 0.21, "mean_PBEsol_born_charge_along_a_b_c_e": [-2.54, -2.54, -2.53]}}, "framework's_bonds": {"ideal": 24, "lost": 0, "new": 0}, "valence_edge": {"over_the_mean_potential_at_the_oxygen_cores_eV": 121.75, "elements'_shares": {"O": 0.97}}, "conduction_edge": {"over_the_mean_potential_at_the_oxygen_cores_eV": 125.25, "elements'_shares": {"Ti": 0.85, "O": 0.09}}}, "changes": {"from": "Ruddlesden–Popper Sr₂TiO₄, stress-free", "1000 over the mean static permittivity": {"r²SCAN+rVV10": 22.8, "PBEsol": 18.5, "LDA": 19.8, "methods_agree_on_the_sign": "yes"}, "the permittivity between fields of ±1 MV/cm along the most polarisable axis": {"r²SCAN+rVV10": -41.2, "PBEsol": -48.3, "LDA": -37.0, "methods_agree_on_the_sign": "yes"}, "the gap, in eV": {"r²SCAN+rVV10": 1.07, "PBEsol": 1.09, "LDA": 1.11, "HSE06": 1.2, "dielectric-dependent hybrid": 1.38, "methods_agree_on_the_sign": "yes"}}, "r²SCAN+rVV10_structure": {"cell_A": [[3.79, 3.79, 0.0], [3.798, -3.798, 0.0], [0.0, 0.0, -12.65]], "fractional_positions": {"La": "0.0000 0.5000 0.1417; 0.5000 0.5000 0.3583", "Sr": "0.0000 0.5000 0.8519; 0.5000 0.0000 0.1434; 0.5000 0.0000 0.8558; 0.0000 0.0000 0.6442; 0.0000 0.0000 0.3566; 0.5000 0.5000 0.6481", "Al": "0.0000 0.5000 0.5092; 0.5000 0.5000 0.9908", "Ti": "0.5000 0.0000 0.5034; 0.0000 0.0000 0.9966", "O": "0.0000 0.5000 0.6578; 0.0000 0.5000 0.3288; 0.2473 0.2567 0.4967; 0.0000 0.0000 0.1597; 0.0000 0.0000 0.8427; 0.5000 0.0000 0.6573; 0.5000 0.0000 0.3403; 0.2527 0.2567 0.0033; 0.2473 0.7433 0.4967; 0.2527 0.7433 0.0033; 0.7527 0.2567 0.4967; 0.7527 0.7433 0.4967; 0.5000 0.5000 0.1712; 0.5000 0.5000 0.8422; 0.7473 0.7433 0.0033; 0.7473 0.2567 0.0033"}}, "run_times": ["a search with the learned potential PET-MAD (28 atoms): 129 s on 16 vCPUs (AMD EPYC).", "a search with the learned potential PET-MAD (28 atoms): 164 s on 32 vCPUs (AMD EPYC).", "PBEsol relaxation in VASP, 6 runs (28 atoms): 239 to 435 s each on 16 vCPUs (AMD EPYC).", "PBEsol forces on displaced atoms in VASP, 2 runs (28 atoms): 1,183 to 1,412 s each on 16 vCPUs (AMD EPYC).", "r²SCAN+rVV10 relaxation in VASP (28 atoms): 780 s on 16 vCPUs (AMD EPYC).", "PBEsol permittivity and Born charges by perturbation theory in VASP, 2 runs (28 atoms): 1,159 to 1,362 s each on 16 vCPUs (AMD EPYC, Intel Xeon).", "r²SCAN+rVV10 forces on displaced atoms in VASP, 3 runs (28 atoms): 554 to 1,589 s each on 16 vCPUs (AMD EPYC, Intel Xeon).", "r²SCAN+rVV10 relaxation under constant forces in VASP (28 atoms): 1,112 s on 16 vCPUs (Intel Xeon).", "r²SCAN+rVV10 levels on a fine mesh in VASP (28 atoms): 429 s on 16 vCPUs (AMD EPYC).", "PBEsol relaxation under constant forces in VASP (28 atoms): 294 s on 16 vCPUs (AMD EPYC).", "PBEsol levels on a fine mesh in VASP, 2 runs (28 atoms): 231 to 288 s each on 16 vCPUs (AMD EPYC).", "LDA relaxation in VASP (28 atoms): 319 s on 16 vCPUs (AMD EPYC).", "LDA forces on displaced atoms in VASP, 3 runs (28 atoms): 179 to 788 s each on 16 vCPUs (AMD EPYC).", "LDA permittivity and Born charges by perturbation theory in VASP (28 atoms): 945 s on 16 vCPUs (AMD EPYC).", "LDA relaxation under constant forces in VASP (28 atoms): 155 s on 16 vCPUs (Intel Xeon).", "LDA levels on a fine mesh in VASP (28 atoms): 237 s on 16 vCPUs (AMD EPYC).", "HSE06 single point in VASP (28 atoms): 1,087 s on 32 vCPUs (AMD EPYC).", "dielectric-dependent hybrid single point in VASP (28 atoms): 949 s on 32 vCPUs (AMD EPYC)."]}